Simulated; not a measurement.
{"formula": "Pa2Fe2Ge2C", "space_group": "C2/m", "property": "magnetic ground state among collinear orders", "method": {"name": "r²SCAN", "program": "dft", "known_error": "On metals of V to Ni other than oxides and halides in our tests, it told rightly whether a magnet has a net moment or is an antiferromagnet in 82 of 96, made strong magnets' net moments 14% too large on average, and gave moments to 13 of 22 that have no magnetic order. Its competing phases and elements may have used any of our builds. Put on one zero, their energies agreed within 0.13 meV per atom in nine of ten, but about one magnetic run in fifty ended in another state."}, "notes": ["The moments are spins alone, and a site's is that within a sphere whose radius is about 0.4 of its atom's shortest bond.", "The values with spin–orbit coupling rest on a further run, with no atom moved and the spins started along c. All the others leave it out.", "Few compounds of Pa have been made, so a missing competing phase is likelier than usual.", "Plain r²SCAN's moments in the antiferromagnetic metals that we tested were about right where the measured ones are large, but 1 to 2 μB too high where those are about 2 μB or less. Plain r²SCAN also gives moments, small or large, to many metals that have no magnetic order.", "DFT can miss strong correlation in the 5f bands of protactinium, so the real states at the Fermi level may be quite different."], "caution": "Some of these results are doubtful; see the notes after them.", "structure": {"cell": {"a": 10.883, "b": 3.935, "c": 6.943, "beta": 129.65}, "sites": [["Pa", "4i", 0.4539, 0, 0.188], ["Fe", "4i", 0.1909, 0, 0.3098], ["Ge", "4i", 0.167, 0, 0.6366], ["C", "2a", 0, 0, 0]], "relaxed_in": "r²SCAN", "starting_structure": "a calculated one from the Alexandria database"}, "values": {"magnetic_order": "antiferromagnetic", "kind_of_order_is_decided_in_this_method": true, "net_moment_μB_per_formula_unit": 0.0, "site_moments_μB": {"Pa": [0.05, -0.05], "Fe": [1.32, -1.32]}, "with_spin_orbit": {"sizes_of_spin_moments_μB": {"Fe": 1.32}}, "without_it_on_the_same_k_points": {"sizes_of_spin_moments_μB": {"Fe": 1.32}}, "list_of_orders": [{"order": "the ground state's order (spins opposed in all of the Fe–Fe pairs at 2.86 Å, all at 3.60 Å and none at 5.44 Å)", "energy_meV_per_magnetic_atom": -61}, {"order": "spins opposed in all of the Fe–Fe pairs at 2.86 Å, all at 3.60 Å and all at 5.44 Å", "energy_meV_per_magnetic_atom": -56}, {"order": "spins opposed in none of the Fe–Fe pairs at 2.86 Å, all at 3.60 Å and all at 5.44 Å", "energy_meV_per_magnetic_atom": -27}, {"order": "no moments", "energy_meV_per_magnetic_atom": 0}]}, "ground_state": {"method": "r²SCAN", "program": "dft", "energy_above_hull_meV_per_atom": 0}, "notes_on_the_results": {"notes": ["By their coarse meshes of k-points, the list's energies can be several meV off.", "Spins are opposed in all of the Fe–Fe pairs at 2.86 Å and in all at 3.60 Å.", "This is the lowest state found from 25 collinear starts. The list's distances and energies, per Fe, are from rougher runs with fewer k-points, on one structure close to the final one. With the two compared states relaxed and with the full k-points, this state lies 37 meV per Fe below parallel spins."]}}